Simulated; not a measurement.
{"formula": "Zn4InGaO7", "space_group": "P6_3/mmc", "property": "relaxed structure and formation energy", "method": {"name": "r²SCAN", "program": "dft", "known_error": "On oxides and halides in our tests, it missed measured formation enthalpies by 0.07 eV per atom and volumes by 1% on average. Its competing phases and elements may have used one too. Put on one zero, their energies agreed within 0.13 meV per atom in nine of ten, but about one magnetic run in fifty ended in another state."}, "notes": ["A learned potential took the relaxation's first steps, and DFT finished it. No distortion of lower symmetry was looked for, except any that an order of spins or orbitals brings, so the crystal may be unstable against one.", "The hull is built from a list of measured and predicted phases of these elements, in the same method. Most of those were relaxed by a learned potential and then loosely by DFT, which in a few left the potential's cell as it was.", "A label such as Zn1 counts that element's sites, in the structure's order.", "The formation energy is relative to hcp Zn, tetragonal In, α-Ga and O₂ molecules.", "Our list of phases has no other structure of this formula, so none was compared.", "The gap of an oxide of Zn, Cd, In or tetravalent Sn in r²SCAN is often half the real one."], "structure": {"cell": {"a": 3.279, "c": 32.833}, "sites": [["Zn", "4e", 0, 0, 0.1713], ["Zn", "4f", "1/3", "2/3", 0.0928], ["In", "2a", 0, 0, 0], ["Ga", "2c", "1/3", "2/3", 0.25], ["O", "2b", 0, 0, 0.25], ["O", "4e", 0, 0, 0.1114], ["O", "4f", "1/3", "2/3", 0.0331], ["O", "4f", "1/3", "2/3", 0.19]], "relaxed_in": "r²SCAN", "before_relaxation": {"source": "a calculated one from the Materials Project", "space_group": "P6_3/mmc", "cell": {"a": 3.328, "c": 33.396}, "sites": [["Zn", "4e", 0, 0, 0.1711], ["Zn", "4f", "1/3", "2/3", 0.0922], ["In", "2a", 0, 0, 0], ["Ga", "2c", "1/3", "2/3", 0.25], ["O", "2b", 0, 0, 0.25], ["O", "4e", 0, 0, 0.1111], ["O", "4f", "1/3", "2/3", 0.0328], ["O", "4f", "1/3", "2/3", 0.19]]}}, "values": {"formation_energy_eV_per_atom": -1.766, "energy_above_hull_meV_per_atom": 13, "cohesive_energy_eV_per_atom": 4.15, "band_gap_eV": 1.54, "gap_is_direct": true, "least_direct_gap_eV": 1.54, "density_g_per_cm3": 6.06, "volume_Å3_per_atom": 11.76, "magnetic_order": "none", "dimensions_of_bonding": 3, "is_polar": false, "nearest_neighbours_Å": {"Ga–O": 1.89, "Zn–O": 1.96, "In–O": 2.18}, "neighbours": {"Zn1": "5 O (1 at 1.97, 3 at 1.99 and 1 at 2.58 Å)", "Zn2": "4 O (1 at 1.96 and 3 at 1.99 Å) [ZnO₄ tetrahedron]", "In": "6 O at 2.18 Å [InO₆ octahedron, angles 83 to 97°]", "Ga": "5 O (3 at 1.89 and 2 at 1.97 Å) [GaO₅ trigonal bipyramid]", "O1": "3 Ga at 1.89 Å and 2 Zn at 2.58 Å", "O2": "4 Zn (1 at 1.97 and 3 at 1.99 Å)", "O3": "1 Zn at 1.96 Å and 3 In at 2.18 Å", "O4": "1 Ga at 1.97 Å and 3 Zn at 1.99 Å"}, "shortest_distances_of_other_pairs_Å": {"Zn–Zn": 3.2, "Zn–Ga": 3.2, "In–In": 3.28, "Ga–Ga": 3.28, "Zn–In": 3.59}, "lowest_mixture_of_other_formulas": [{"formula": "ZnO", "space_group": "P6_3mc", "share_of_atoms": 0.538, "formation_energy_eV_per_atom": -1.636, "structure_is_from": "the Materials Project"}, {"formula": "ZnGa2O4", "space_group": "Fd-3m", "share_of_atoms": 0.269, "formation_energy_eV_per_atom": -2.012, "structure_is_from": "the Materials Project"}, {"formula": "In2O3", "space_group": "Ia-3", "share_of_atoms": 0.192, "formation_energy_eV_per_atom": -1.851, "structure_is_from": "the Materials Project"}], "energy_above_that_mixture_meV_per_atom": 13}, "measured": ["Measured on InGaZn4O7 (amorphous): optical gap 2.85 eV (298 K, nominal target composition, film Zn content differs, Tauc plot)."], "notes_on_the_results": {"notes": ["Through its 5 O, Zn1 shares edges with 3 Ga, and corners with 10 Zn (Zn–O–Zn 108 to 180°). Through its 4 O, Zn2 shares corners with 9 Zn (Zn–O–Zn 108 to 111°) and 3 In. Through its 6 O, In shares edges with 6 In, and corners with 6 Zn. Through its 5 O, Ga shares edges with 6 Zn, and corners with 6 Ga (Ga–O–Ga 120°).", "The relaxed crystal is itself among the listed phases, one from the Materials Project, and the Materials Project or the COD lists a sample in its space group.", "No moments survive from a start with parallel spins.", "The band gap is direct, at Γ."]}, "run_times": {"relaxation_and_ground_state": ["r²SCAN single point, 2 runs (26 atoms): 14 s (49 k-points, spin-polarised) and 21 s (242 k-points) on 4 vCPUs (AMD EPYC).", "r²SCAN relaxation (26 atoms, 49 k-points, 4 steps): 7 s on 16 vCPUs (AMD EPYC).", "r²SCAN single point with band energies (26 atoms, 49 k-points, bands at 52 k-points): 10 s on 16 vCPUs (AMD EPYC).", "r²SCAN single point with band energies (26 atoms, 49 k-points, bands at 3 k-points): 8 s on 4 vCPUs (AMD EPYC).", "Together these used 7.4 vCPU-minutes."]}}